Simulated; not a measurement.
{"formula": "Hf5Ir2In4", "space_group": "Pbam", "property": "relaxed structure and formation energy", "method": {"name": "r²SCAN", "program": "dft", "known_error": "On alloys and other crystals with few anions or none in our tests, it missed measured formation enthalpies by 0.05 eV per atom and volumes by 1.5% on average. Its competing phases and elements may have used any of our builds. Put on one zero, their energies agreed within 0.13 meV per atom in nine of ten, but about one magnetic run in fifty ended in another state."}, "notes": ["A learned potential took the relaxation's first steps, and DFT finished it. No distortion of lower symmetry was looked for, except any that an order of spins or orbitals brings, so the crystal may be unstable against one.", "The values with spin–orbit coupling rest on a further run, with no atom moved. All the others leave it out.", "The hull is built from a list of measured and predicted phases of these elements, in the same method. Most of those were relaxed by a learned potential and then loosely by DFT, which in a few left the potential's cell as it was.", "In our tests the cohesive energies of 22 transition metals missed by 0.4 eV per atom on average, and a compound carries its elements' errors in proportion.", "The states at the Fermi level are averaged over about 0.1 eV.", "A label such as Hf1 counts that element's sites, in the structure's order.", "The formation energy is relative to hcp Hf, fcc Ir and tetragonal In.", "Our list of phases has no other structure of this formula, so none was compared."], "values": {"formation_energy_eV_per_atom": -0.591, "energy_above_hull_meV_per_atom": 0, "cohesive_energy_eV_per_atom": 5.65, "band_gap_eV": 0.0, "states_at_fermi_level_per_eV_per_atom": 0.24, "unenhanced_sommerfeld_coefficient_mJ_per_K2_per_mol_of_atoms": 0.56, "density_g_per_cm3": 12.95, "volume_Å3_per_atom": 20.24, "magnetic_order": "none", "formation_energy_with_spin_orbit_eV_per_atom": -0.595, "band_gap_with_spin_orbit_eV": 0.0, "states_at_fermi_level_with_spin_orbit_per_eV_per_atom": 0.24, "dimensions_of_bonding": 3, "is_polar": false, "nearest_neighbours_Å": {"Hf–Ir": 2.67, "Ir–In": 2.89, "Hf–In": 3.07}, "neighbours": {"Hf1": "8 In (4 at 3.07 and 4 at 3.11 Å) and 4 Hf (2 at 3.07 and 2 at 3.36 Å) [cuboctahedron]", "Hf2": "2 Ir at 2.67 Å (78° apart), 5 Hf at 3.07 to 3.55 Å and 6 In (2 at 3.08 and 4 at 3.09 Å)", "Hf3": "4 Ir (2 at 2.75 and 2 at 2.82 Å), 6 In (2 at 3.12, 2 at 3.22 and 2 at 3.23 Å) and 3 Hf (2 at 3.36 and 1 at 3.55 Å)", "Ir": "6 Hf (2 at 2.67, 2 at 2.75 and 2 at 2.82 Å) and 3 In (1 at 2.89, 1 at 2.92 and 1 at 3.07 Å)", "In1": "2 Ir at 2.89 and 3.07 Å, 3 In (1 at 3.08 and 2 at 3.36 Å) and 8 Hf at 3.09 to 3.23 Å", "In2": "1 Ir at 2.92 Å, 8 Hf at 3.07 to 3.22 Å and 3 In (1 at 3.08 and 2 at 3.36 Å)"}, "shortest_distances_of_other_pairs_Å": {"Ir–Ir": 3.36}, "lowest_mixture_of_other_formulas": [{"formula": "Hf3Ir2In3", "space_group": "P-62m", "share_of_atoms": 0.545, "formation_energy_eV_per_atom": -0.692, "structure_is_from": "OQMD"}, {"formula": "HfIn", "space_group": "P4/mmm", "share_of_atoms": 0.318, "formation_energy_eV_per_atom": -0.257, "structure_is_by_analogy": true}, {"formula": "Hf2Ir", "space_group": "Pnma", "share_of_atoms": 0.136, "formation_energy_eV_per_atom": -0.812, "structure_is_from": "OQMD"}], "energy_above_that_mixture_meV_per_atom": -22}, "structure": {"cell": {"a": 7.605, "b": 17.437, "c": 3.358}, "sites": [["Hf", "2a", 0, 0, 0], ["Hf", "4g", 0.1404, 0.4197, 0], ["Hf", "4g", 0.2359, 0.7232, 0], ["Ir", "4h", 0.0531, 0.3071, 0.5], ["In", "4h", 0.0562, 0.8519, 0.5], ["In", "4h", 0.1979, 0.5663, 0.5]], "relaxed_in": "r²SCAN", "before_relaxation": {"source": "a guess, made by putting other elements into another crystal's structure, and relaxing or resizing it with learned potentials", "space_group": "Pbam", "cell": {"a": 7.63, "b": 17.401, "c": 3.35}, "sites": [["Hf", "2a", 0, 0, 0], ["Hf", "4g", 0.1363, 0.4208, 0], ["Hf", "4g", 0.2407, 0.7222, 0], ["Ir", "4h", 0.0507, 0.3075, 0.5], ["In", "4h", 0.0609, 0.8513, 0.5], ["In", "4h", 0.2014, 0.5676, 0.5]]}}, "notes_on_the_results": {"notes": ["The relaxed crystal is itself among the listed phases, one built by analogy with a form of Hf₅Rh₂In₄.", "No lower state came from starting with parallel spins."]}, "run_times": {"relaxation_and_ground_state": ["The learned potential PET-MAD, first guess at the structure, which DFT may not use (22 atoms): 13 s on 4 vCPUs (Intel Xeon).", "r²SCAN single point, 2 runs (22 atoms): 40 s (72 k-points, light settings) and 66 s (20 k-points, spin-polarised) on 4 vCPUs (Intel Xeon).", "r²SCAN single point, 3 runs (22 atoms): from 11 s to 31 s (both of those: 72 k-points, spin-polarised, light settings) on 16 vCPUs, summing to 54 s.", "r²SCAN relaxation, 2 runs (22 atoms): 25 s (200 k-points, 5 steps) and 66 s (96 k-points, 7 steps) on 16 vCPUs.", "r²SCAN single point with band energies (22 atoms, 112 k-points, bands at 126 k-points): 25 s on 16 vCPUs (AMD EPYC).", "r²SCAN single point with density of states (22 atoms, 42 k-points, 336-point k-mesh for the density of states): 37 s on 16 vCPUs (Intel Xeon).", "r²SCAN+SOC single point with density of states (22 atoms, 42 k-points, 336-point k-mesh for the density of states): 2.7 min on 16 vCPUs (Intel Xeon).", "Together these used 1.8 vCPU-hours."]}}